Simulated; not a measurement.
{"formula": "Zr3Sn", "space_group": "Cmcm", "property": "relaxed structure and formation energy", "method": {"name": "r²SCAN", "program": "dft", "known_error": "On alloys and other crystals with few anions or none in our tests, it missed measured formation enthalpies by 0.05 eV per atom and volumes by 1.5% on average. Its competing phases and elements may have used any of our builds. Put on one zero, their energies agreed within 0.13 meV per atom in nine of ten, but about one magnetic run in fifty ended in another state."}, "notes": ["A learned potential took the relaxation's first steps, and DFT finished it. No distortion of lower symmetry was looked for, except any that an order of spins or orbitals brings, so the crystal may be unstable against one.", "The values with spin–orbit coupling rest on a further run, with no atom moved. All the others leave it out.", "The hull is built from a list of measured and predicted phases of these elements, in the same method. Most of those were relaxed by a learned potential and then loosely by DFT, which in a few left the potential's cell as it was.", "In our tests the cohesive energies of 22 transition metals missed by 0.4 eV per atom on average, and a compound carries its elements' errors in proportion.", "The states at the Fermi level are averaged over about 0.1 eV.", "A label such as Zr1 counts that element's sites, in the structure's order.", "The formation energy is relative to ω-Zr (lower in r²SCAN than its usual form) and grey Sn.", "r²SCAN puts grey tin, the reference for Sn, about 0.1 eV per atom too far below white tin, the metal (against the real difference in Mehl et al., arXiv:2010.07168). So a metal's formation energy can be about 0.1 eV too high for each Sn atom, as our fit to measured intermetallics also finds, with a wide scatter. That changes its energy above the hull only where elemental Sn is a competing phase."], "structure": {"cell": {"a": 6.71, "b": 10.292, "c": 5.178}, "sites": [["Zr", "4c", 0, 0.1311, 0.25], ["Zr", "8g", 0.2269, 0.4032, 0.25], ["Sn", "4c", 0, 0.6693, 0.25]], "relaxed_in": "r²SCAN", "before_relaxation": {"source": "a calculated one from the Open Quantum Materials Database", "space_group": "Cmcm", "cell": {"a": 6.432, "b": 10.736, "c": 5.169}, "sites": [["Zr", "4c", 0, 0.1557, 0.25], ["Zr", "8g", 0.2427, 0.4094, 0.25], ["Sn", "4c", 0, 0.6663, 0.25]]}}, "values": {"formation_energy_eV_per_atom": -0.397, "energy_above_hull_meV_per_atom": 25, "cohesive_energy_eV_per_atom": 5.48, "band_gap_eV": 0.0, "states_at_fermi_level_per_eV_per_atom": 0.69, "unenhanced_sommerfeld_coefficient_mJ_per_K2_per_mol_of_atoms": 1.63, "density_g_per_cm3": 7.29, "volume_Å3_per_atom": 22.35, "magnetic_order": "none", "formation_energy_with_spin_orbit_eV_per_atom": -0.398, "band_gap_with_spin_orbit_eV": 0.0, "states_at_fermi_level_with_spin_orbit_per_eV_per_atom": 0.69, "dimensions_of_bonding": 3, "is_polar": false, "nearest_neighbours_Å": {"Zr–Zr": 2.98, "Zr–Sn": 3.03}, "neighbours": {"Zr1": "10 Zr (2 at 2.98, 6 at 3.19 and 2 at 3.74 Å) and 4 Sn (2 at 3.31 and 2 at 3.38 Å)", "Zr2": "8 Zr (7 at 2.98 to 3.27 and 1 at 3.67 Å) and 4 Sn (1 at 3.03, 2 at 3.09 and 1 at 3.13 Å)", "Sn": "12 Zr at 3.03 to 3.38 Å [anticuboctahedron]"}, "lowest_mixture_of_other_formulas": [{"formula": "Zr5Sn3", "space_group": "P6_3/mcm", "share_of_atoms": 0.667, "formation_energy_eV_per_atom": -0.633, "structure_is_from": "the Materials Project"}, {"formula": "Zr", "share_of_atoms": 0.333}], "energy_above_that_mixture_meV_per_atom": 25}, "measured": ["Measured on Zr3Sn (A15, Pm-3n): band gap 0 eV (a metal, no gap).", "Measured on Zr3Sn (Pm-3n): volume 22.31 Å³/atom (diffraction)."], "notes_on_the_results": {"notes": ["Another structure of this formula, one from the Materials Project in space group Pm-3n, lies 1 meV per atom below the crystal, which counts as a tie, and has nearly the same volume.", "No lower state came from starting with parallel or opposed spins. The first, coarse run had moments, which died in the relaxation."]}, "run_times": {"relaxation_and_ground_state": ["The learned potential PET-MAD, first guess at the structure, which DFT may not use (8 atoms): 9 s on 4 vCPUs (AMD EPYC).", "r²SCAN single point, 8 runs (8 atoms): from 13 s (192 k-points, light settings) to 66 s (192 k-points, spin-polarised, light settings) on 4 vCPUs (Intel Xeon), summing to 4.0 min.", "r²SCAN single point, 4 runs (16 atoms, spin-polarised, light settings): from 18 s (96 k-points) to 35 s (126 k-points) on 16 vCPUs (Intel Xeon), summing to 1.8 min.", "r²SCAN relaxation, 2 runs (8 atoms, 216 k-points, spin-polarised, 8 steps): 30 to 31 s each on 16 vCPUs (Intel Xeon).", "r²SCAN single point with band energies (8 atoms, 240 k-points, bands at 218 k-points): 7 s on 16 vCPUs (AMD EPYC).", "r²SCAN single point with density of states (8 atoms, 126 k-points, 1,008-point k-mesh for the density of states): 7 s on 16 vCPUs (AMD EPYC).", "r²SCAN+SOC single point with density of states (8 atoms, 126 k-points, 1,008-point k-mesh for the density of states): 18 s on 16 vCPUs (AMD EPYC).", "Together these used 69 vCPU-minutes."]}}